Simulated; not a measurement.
{"formula": "Co2ZnC", "space_group": "R3m", "property": "electric field gradients and quadrupole couplings", "method": {"name": "r²SCAN", "program": "dft", "known_error": "In our tests on 74 crystals, 83 quadrupole couplings of various elements lay typically 10% from the measured ones, and within 25% four times in five, though small ones can be far off."}, "notes": ["The gradients are for atoms at rest. Vzz is the tensor's principal value of largest size. A coupling is the size of eQVzz/h, for the isotope's tabulated quadrupole moment Q (Stone, IAEA, INDC(NDS)-0833, 2021). A site's number counts its element's sites in the structure's order.", "The remaining notes are on the crystal's structure and ground state.", "r²SCAN puts the magnetic metals Cr, Fe and Co too low in energy beside many of their compounds, so one that has been made can seem unstable, most of all where that element is among its competing phases."], "caution": "Some of these results are doubtful; see the notes after them.", "values": {"sites": {"Co1": {"Vzz_1e21_V_per_m2": -0.07, "asymmetry": 0.0, "Vzz_axis": "along c", "isotope": "59Co", "quadrupole_coupling_size_MHz": 0.678, "highest_NQR_line_MHz": 0.145}, "Co2": {"Vzz_1e21_V_per_m2": -0.52, "asymmetry": 0.0, "Vzz_axis": "along c", "isotope": "59Co", "quadrupole_coupling_size_MHz": 5.24, "highest_NQR_line_MHz": 1.12}, "Zn": {"Vzz_1e21_V_per_m2": -6.34, "asymmetry": 0.0, "isotope": "67Zn", "quadrupole_coupling_size_MHz": 18.7, "highest_NQR_line_MHz": 5.61}, "C": {"Vzz_1e21_V_per_m2": 0.71, "asymmetry": 0.0}}}, "structure": {"cell": {"a": 2.802, "c": 17.902}, "sites": [["Co", "3a", 0, 0, 0], ["Co", "3a", 0, 0, 0.2249], ["Zn", "3a", 0, 0, 0.4462], ["C", "3a", 0, 0, 0.6129]], "relaxed_in": "r²SCAN", "starting_structure": "a calculated one from the Alexandria database"}, "ground_state": {"method": "r²SCAN", "program": "dft", "energy_above_hull_meV_per_atom": 195, "magnetic_order": "none"}, "notes_on_the_results": {"notes": ["By Löwdin's projections, Co1's d orbitals hold 7.95 electrons, and dxy + dx²−y² − (dxz + dyz)/2 − dz² is −0.08, with z along the axis of Vzz; Co2's d orbitals hold 7.95 electrons, and dxy + dx²−y² − (dxz + dyz)/2 − dz² is −0.08, with z along the axis of Vzz. These counts move charge from anions to cations, so they compare only between sites with like neighbours, and to about 0.03 electron. A positive imbalance makes Vzz more positive, but uneven p orbitals, which aren't counted, often outweigh it.", "At Zn and C, a coarser mesh of k-points may change the gradient by up to a quarter, or by 0.04 × 10²¹ V/m² where it is small."]}, "run_times": {"this_property": ["r²SCAN single point with electric field gradients (4 atoms, 25,600 k-points): 29 s on 16 vCPUs (AMD EPYC).", "r²SCAN single point with electric field gradients (4 atoms, 10,800 k-points): 44 s on 4 vCPUs (AMD EPYC).", "r²SCAN single point (4 atoms, 6,272 k-points): 30 s on 4 vCPUs (AMD EPYC).", "Together these used 13 vCPU-minutes."]}}